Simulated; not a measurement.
{"formula": "CsNa2MnO4", "space_group": "I-42m", "property": "effective masses", "method": {"name": "r²SCAN+U without spin–orbit coupling or phonons, as the bare bands' conductivity masses, averaged over each edge's carriers at 300 K", "program": "The DFT code and BoltzTraP2 26.3.1"}, "notes": ["A carrier's mass is the harmonic mean over directions.", "The distance to the next band is the least at one k-point, among the states within 0.1 eV of the edge.", "The moments are held in their order, which a real crystal may have lost at 300 K. Another order, even of nearly the same energy, can halve or double a heavy mass.", "These masses can depend strongly on the U, and with the same U two codes differed by a quarter in one of our tests. Real carriers in such a crystal may hop as small polarons, which are left out.", "The remaining notes are on the crystal's structure and ground state.", "In our tests on oxides, the gap in r²SCAN with a U missed measured ones by 0.5 eV on average, and was about as often too wide as too narrow.", "r²SCAN+U can choose the wrong magnetic order, or give one to a crystal that really has none."], "caution": "Some of these results are doubtful; see the notes after them.", "structure": {"cell": {"a": 5.861, "c": 7.684}, "sites": [["Cs", "2a", 0, 0, 0], ["Na", "4d", 0, 0.5, 0.25], ["Mn", "2b", 0, 0, 0.5], ["O", "8i", 0.1662, 0.1662, 0.3708]], "relaxed_in": "r²SCAN+U (U = 1.7 eV on Mn)", "starting_structure": "a calculated one, made by putting other elements into a structure from the Materials Project or the Crystallography Open Database and relaxing it with the learned potential PET-OMat"}, "values": {"electron_mass_mₑ": 17, "electron_masses_by_direction_mₑ": {"in the ab plane": 47, "along c": 7.2}, "electron_density_of_states_mass_mₑ": 15, "effective_density_of_conduction_states_at_300_K_per_cm3": 1.5e+21, "distance_to_the_next_conduction_band_of_its_spin_eV": 0.0, "hole_mass_mₑ": 2.4, "hole_masses_by_direction_mₑ": {"in the ab plane": 3.3, "along c": 1.6}, "hole_density_of_states_mass_mₑ": 3.6, "effective_density_of_valence_states_at_300_K_per_cm3": 1.7e+20, "distance_to_the_next_valence_band_of_its_spin_eV": 0.3}, "ground_state": {"method": "r²SCAN+U", "program": "dft", "energy_above_hull_meV_per_atom": 30, "magnetic_order": "antiferromagnetic"}, "notes_on_the_results": {"notes": ["The magnetic cell is twice as large as the crystal's primitive cell. That folds the bands, so the next band can be the same one, brought from another wavevector."], "on_the_method": {"known_error": "We have no test on magnets or on bands as narrow as its electrons', whose masses depend strongly on the functional and the U, and whose real carriers often hop as small polarons."}}, "run_times": {"this_property": ["r²SCAN+U single point with band energies, 6 runs (16 atoms, 192 k-points, spin-polarised): from 11 s (bands at 1 k-point) to 65 s (bands at 320 k-points) on 16 vCPUs (AMD EPYC), summing to 3.3 min.", "BoltzTraP2, band interpolation and Boltzmann transport (16 atoms, 10 bands, 250 irreducible k-points): 6 s on 4 vCPUs (Intel Xeon).", "Together these used 54 vCPU-minutes."]}}